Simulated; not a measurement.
{"formula": "Cu3Sb", "space_group": "P6_3/mmc", "property": "Mössbauer parameters", "of": {"nucleus": "121Sb"}, "method": {"name": "r²SCAN", "program": "dft", "known_error": "In our tests its isomer shifts missed 16 measured ones by 0.5 mm/s on average, and its quadrupole couplings missed 83 measured ones of various elements, three of them Sb's, by 10% in the median."}, "notes": ["The parameters are for atoms at rest. Velocities are for the γ ray of 37.13 keV. The coupling is eQVzz, for the ground level's tabulated quadrupole moment Q of −543 mb (Stone, IAEA, INDC(NDS)-0833, 2021).", "The isomer shift is against InSb, from the density at the nucleus by a straight line that is fitted to the measured shifts of 16 sites. In our tests that line put InSb itself at +0.47 mm/s, and not at zero. How well it ranks similar crystals hasn't been tested.", "Spin–orbit coupling is left out, which can move the gradients at and beside Sb. In our tests it moved some heavy elements' by next to nothing, and Bi's in Bi₂Se₃ by over half."], "values": {"sites": {"Sb": {"isomer_shift_mm_per_s": 0.16, "quadrupole_coupling_mm_per_s": 2.45, "Vzz_1e21_V_per_m2": -5.59, "asymmetry": 0, "Vzz_axis": "along c"}}}, "structure": {"cell": {"a": 5.638, "c": 4.233}, "sites": [["Cu", "6h", 0.8487, 0.6974, 0.25], ["Sb", "2c", "1/3", "2/3", 0.25]], "relaxed_in": "r²SCAN", "starting_structure": "a calculated one from the Alexandria database"}, "ground_state": {"method": "r²SCAN", "program": "dft", "energy_above_hull_meV_per_atom": 89, "magnetic_order": "none"}, "notes_on_the_results": {"notes": ["By Löwdin's projections, Sb's valence shell holds 1.76 s and 4.01 p electrons, of which the p orbital along the axis of Vzz holds 1.38 electrons, and the two across it 1.31 each on average. These counts move charge from anions to cations, so they compare only between sites with like neighbours, and to about 0.03 electron. In our tests an imbalance of under 0.2 electron followed the gradient poorly. In a few test crystals an s electron was worth about −19 mm/s of shift, and a p electron +1."]}, "run_times": {"this_property": ["r²SCAN single point with electric field gradients (8 atoms, 4,275 k-points): 20 s on 16 vCPUs (Intel Xeon).", "r²SCAN single point with electric field gradients (8 atoms, 1,815 k-points): 22 s on 4 vCPUs (Intel Xeon).", "r²SCAN single point (8 atoms, 972 k-points): 20 s on 4 vCPUs (Intel Xeon).", "Together these used 8.1 vCPU-minutes."]}}